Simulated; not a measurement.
{"formula": "Sr2CaS3", "space_group": "P-3m1", "property": "phonon spectrum", "method": {"name": "harmonic phonons by finite displacements in r²SCAN+rVV10", "program": "The DFT code for the forces and phonopy 4.13 for the interpolation, with our own scripts for the force constants and sums", "known_error": "In our tests of r²SCAN on insulators without moments, the highest optical frequency at Γ, without any longitudinal shift, was typically 1.3% from the measured one (91 crystals) and the entropy at 298 K 1.2% (62), with nine in ten within about 6 and 4%, but one soft polar mode was 30% too low."}, "notes": ["The force constants are from frozen waves at 8 distinct wavevectors, on a superlattice that is at least 16 Å across.", "The LO–TO splitting is from Born charges and ε∞ found by perturbation theory with r²SCAN.", "The optical frequencies at Γ are without the shift of the longitudinal modes.", "The sums over the modes are given whether or not the crystal survives to each temperature, and leave out anharmonicity and thermal expansion.", "An instability between the calculated wavevectors could be missed, as could a weak one to a uniform strain.", "The Debye temperature is that of a Debye spectrum with the same mean frequency, and can lie far from the usual one, which rests on the sound waves.", "The dispersion's lines are in the reciprocal axes of the conventional cell, and run from Γ up to the wave that doubles the primitive cell. A point with * is interpolated, which is least sure for the lowest branches, and can make a real mode imaginary. At ζ = 0 the longitudinal modes have their shift for that direction.", "The remaining notes are on the crystal's structure and ground state.", "The gap in r²SCAN+rVV10 is typically 20 to 30% too narrow, by our tests."], "values": {"has_imaginary_modes": false, "highest_frequency_cm-1": 320, "optical_frequencies_at_gamma_cm-1": [95, 95, 117, 117, 151, 175, 197, 197, 198, 198, 210, 210, 211, 276, 297], "highest_longitudinal_frequency_at_gamma_cm-1": 320, "frequencies_at_zone_boundary_cm-1": {"A": [54, 54, 63, 63, 80, 94, 127, 127, 195, 195, 198, 198, 210, 210, 212, 259, 297, 319], "M": [92, 93, 106, 115, 132, 139, 167, 169, 196, 201, 204, 204, 212, 215, 224, 236, 254, 256], "L": [92, 105, 106, 111, 139, 141, 141, 174, 194, 195, 206, 213, 214, 218, 231, 237, 241, 259]}, "dispersion_cm-1": {"(ζ, 0, 0)": {"ζ = 0": [0, 0, 0, 95, 95, 117, 117, 151, 175, 197, 197, 198, 202, 210, 211, 276, 297, 314], "ζ = 1/8*": [38, 41, 64, 94, 97, 116, 121, 157, 175, 196, 200, 201, 210, 210, 211, 267, 284, 309], "ζ = 1/4": [69, 77, 96, 104, 108, 124, 130, 169, 179, 196, 203, 207, 212, 214, 220, 250, 259, 296], "ζ = 3/8*": [88, 95, 100, 108, 124, 137, 151, 174, 196, 196, 203, 204, 214, 216, 219, 236, 249, 276], "ζ = 1/2": [92, 93, 106, 115, 132, 139, 167, 169, 196, 201, 204, 204, 212, 215, 224, 236, 254, 256]}, "(ζ, ζ, 0)": {"ζ = 0": [0, 0, 0, 95, 95, 117, 117, 151, 175, 197, 197, 198, 202, 210, 211, 276, 297, 314], "ζ = 1/6*": [75, 91, 101, 108, 110, 132, 136, 172, 174, 200, 203, 206, 216, 218, 220, 246, 252, 288], "ζ = 1/4": [100, 106, 111, 121, 122, 150, 158, 172, 191, 196, 206, 211, 218, 220, 224, 239, 240, 258], "ζ = 1/3*": [110, 110, 117, 127, 127, 151, 164, 189, 189, 199, 199, 206, 224, 228, 228, 237, 237, 238], "ζ = 1/2": [92, 93, 106, 115, 132, 139, 167, 169, 196, 201, 204, 204, 212, 215, 224, 236, 254, 256]}, "(0, 0, ζ)": {"ζ = 0": [0, 0, 0, 95, 95, 117, 117, 151, 181, 197, 197, 198, 198, 210, 210, 276, 289, 320], "ζ = 1/8*": [15, 15, 22, 91, 91, 119, 119, 143, 188, 196, 196, 198, 198, 210, 210, 273, 291, 320], "ζ = 1/4*": [30, 30, 44, 83, 83, 123, 123, 127, 196, 196, 198, 198, 199, 210, 210, 267, 294, 320], "ζ = 3/8*": [44, 44, 65, 72, 72, 108, 126, 126, 196, 196, 198, 198, 208, 210, 210, 262, 296, 319], "ζ = 1/2": [54, 54, 63, 63, 80, 94, 127, 127, 195, 195, 198, 198, 210, 210, 212, 259, 297, 319]}}, "density_of_states": {"bin_width_cm-1": 20, "percent_of_modes": [0, 0, 1, 3, 8, 12, 9, 6, 7, 10, 23, 9, 7, 3, 2, 1]}, "mean_frequency_cm-1": 176, "mean_frequency_by_element_cm-1": {"Sr": 126, "Ca": 178, "S": 209}, "debye_temperature_of_the_mean_frequency_K": 338, "widest_gap_cm-1": 0, "zero_point_energy_meV_per_atom": 32.7, "vibrational_free_energy_meV_per_atom": {"50 K": 32, "100 K": 29, "200 K": 12, "298 K": -15, "600 K": -143, "1000 K": -372}, "vibrational_entropy_J_per_K_mol_atoms": {"50 K": 2.4, "100 K": 9.5, "200 K": 22.5, "298 K": 31.5, "600 K": 48.4, "1000 K": 61.0}, "isochoric_heat_capacity_J_per_K_mol_atoms": {"50 K": 5.8, "100 K": 15.0, "200 K": 21.6, "298 K": 23.4, "600 K": 24.5, "1000 K": 24.8}, "isochoric_specific_heat_at_298_K_J_per_g_K": 0.45, "mean_on_site_force_constant_N_per_m": {"Sr": 93, "Ca": 80, "S": 86}, "rms_displacement_along_one_axis_at_298_K_Å": {"Sr": 0.088, "Ca": 0.092, "S": 0.09}, "rms_displacement_along_one_axis_at_0_K_Å": {"Sr": 0.042, "Ca": 0.051, "S": 0.053}, "rms_displacement_by_axis_at_298_K_Å": {"Sr": {"c": 0.089, "perpendicular to c": 0.088}, "Ca": {"c": 0.09, "perpendicular to c": 0.094}, "S": {"c": 0.09, "perpendicular to c": 0.09}}}, "structure": {"cell": {"a": 4.173, "c": 10.232}, "sites": [["Sr", "2d", "1/3", "2/3", 0.3278], ["Ca", "1a", 0, 0, 0], ["S", "1b", 0, 0, 0.5], ["S", "2d", "1/3", "2/3", 0.845]], "relaxed_in": "r²SCAN+rVV10", "starting_structure": "a calculated one from the Open Quantum Materials Database"}, "ground_state": {"method": "r²SCAN+rVV10", "program": "dft", "energy_above_hull_meV_per_atom": 12, "magnetic_order": "none"}, "notes_on_the_results": {"notes": ["The zone's boundary is listed only where a wave doubles the cell. The softest mode there has 78% of its kinetic energy on Sr and 22% on S, and moves the atoms mostly perpendicular to c.", "The spectrum has no gap wider than 6 cm⁻¹."]}, "run_times": {"this_property": ["r²SCAN+rVV10 single point, 9 runs (6 atoms, 192 k-points): 11 to 22 s each on 4 vCPUs (AMD EPYC), summing to 3.0 min.", "r²SCAN+rVV10 single point, 39 runs: from 9 s (12 atoms, 96 k-points) to 25 s (24 atoms, 48 k-points) on 16 vCPUs, summing to 11 min.", "r²SCAN DFPT permittivity and Born charges with their ground state (6 atoms, 72 k-points, further k-points of its own for the field's response): 18 s on 4 vCPUs (AMD EPYC).", "phonopy, phonon spectrum and thermal properties from given force constants (6 atoms): 3 s on 4 vCPUs (AMD EPYC).", "phonopy, phonon density of states from given force constants (6 atoms): 2 s on 4 vCPUs (AMD EPYC).", "phonopy, phonon dispersion from given force constants (6 atoms): 2 s on 4 vCPUs (AMD EPYC).", "Together these used 3.1 vCPU-hours."]}}